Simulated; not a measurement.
{"formula": "MnCoNiSi", "space_group": "F-43m", "property": "Bader charges", "method": {"name": "r²SCAN, with Bader's analysis of the density", "program": "our DFT code", "known_error": "In our tests on over 100 crystals, our DFT code's and VASP's mean charges of an element differed by 0.01 e in the median, and by about 0.3 e at most, in perchlorates, where our DFT code's match a calculation with all the electrons."}, "notes": ["A Bader charge is not an oxidation state: in a salt it's usually smaller, and in an alloy it also counts how the atoms share the space.", "Our own script averages the atoms' charges, and gives any maximum of the density on a bond between two like atoms of a non-metal or metalloid to those atoms.", "Electrons between the atoms, as in an electride, count as an atom's unless the density has a maximum there.", "The remaining notes are on the crystal's structure and ground state.", "r²SCAN puts the magnetic metals Cr, Fe and Co too low in energy beside many of their compounds, so one that has been made can seem unstable, most of all where that element is among its competing phases.", "r²SCAN can give a metal moments that are too large, or that the real one lacks, and can choose the wrong order."], "caution": "The crystal's structure or ground state is in some doubt; see the notes after the results.", "values": {"mean_charges_e": {"Mn": 0.68, "Co": -0.26, "Ni": -0.44, "Si": 0.01}, "mean_basin_volumes_Å3": {"Mn": 9.8, "Co": 11.5, "Ni": 11.8, "Si": 12.6}}, "structure": {"cell": {"a": 5.672}, "sites": [["Mn", "4a", 0, 0, 0], ["Co", "4c", 0.25, 0.25, 0.25], ["Ni", "4d", 0.75, 0.75, 0.75], ["Si", "4b", 0.5, 0.5, 0.5]], "relaxed_in": "r²SCAN", "starting_structure": "a calculated one from the Alexandria database"}, "ground_state": {"method": "r²SCAN", "program": "our DFT code", "energy_above_hull_meV_per_atom": 43, "magnetic_order": "ferromagnetic"}, "notes_on_the_results": {"notes": ["The remaining notes are on the crystal's structure and ground state.", "The crystal's relaxation moved far from the starting structure.", "The crystal's relaxation began in space group I-4m2 with 4 atoms in the primitive cell, and ended within 0.03 Å of the higher symmetry of space group F-43m."]}, "run_times": {"this_property": ["Our DFT code, r²SCAN single point with Bader charges (4 atoms, 17×17×17 k-mesh, spin-polarised): 82 s on 4 vCPUs (Intel Xeon)."]}}